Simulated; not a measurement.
{"formula": "Mn2WAl", "space_group": "Fm-3m", "property": "magnetocrystalline anisotropy and orbital moments", "method": {"name": "r²SCAN with spin–orbit coupling, by second variation with a local stand-in for r²SCAN's exchange–correlation kernel in the spins' response", "program": "dft", "known_error": "We haven't tested its orbital moments against measurements."}, "notes": ["Orbital moments are means over a site's atoms, within atomic spheres, in second variation, and positive where parallel to the atom's spin.", "The finest k-mesh has 729 points, with 45 empty bands and a smearing of 0.1 eV.", "The remaining notes are on the crystal's structure and ground state.", "The magnetic orders were compared without spin–orbit coupling, which is strong on W, and can change which is lowest.", "r²SCAN can give a metal moments that are too large, or that the real one lacks, and can choose the wrong order.", "r²SCAN's large moments on Mn made several metals' volumes over 5% too large in our tests."], "values": {"anisotropy_constant_MJ_per_m3": null, "spin_magnetisation_T": 1.07, "orbital_moments_μB": {"spins along a": {"Mn": 0.019, "W": -0.029}}}, "structure": {"cell": {"a": 6.11}, "sites": [["Mn", "8c", 0.25, 0.25, 0.25], ["W", "4a", 0, 0, 0], ["Al", "4b", 0.5, 0.5, 0.5]], "relaxed_in": "r²SCAN", "starting_structure": "a calculated one from the Open Quantum Materials Database"}, "ground_state": {"method": "r²SCAN", "program": "dft", "energy_above_hull_meV_per_atom": 93, "magnetic_order": "ferrimagnetic"}, "notes_on_the_results": {"notes": ["Spin–orbit coupling is added to the collinear state by second variation. In r²SCAN the spin moments within atomic spheres are Mn 3.24, W −0.92, Al −0.05 μB.", "The crystal and its order are cubic, so to second order in the coupling no direction is favoured. The fourth-order constant that is left isn't calculated. In a metal it is usually some hundredths of a MJ/m³, but can be much more where an atom has a large orbital moment."]}, "run_times": {"this_property": ["r²SCAN single point with force-theorem magnetic anisotropy (4 atoms, 9×9×9 k-mesh, spin-polarised): 14 s on 4 vCPUs (AMD EPYC)."]}}